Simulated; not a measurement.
{"formula": "ScHf3Zn4", "space_group": "Pmmm", "property": "electric field gradients and quadrupole couplings", "method": {"name": "r²SCAN", "program": "dft", "known_error": "In our tests on 74 crystals, 83 quadrupole couplings of various elements lay typically 10% from the measured ones, and within 25% four times in five, though small ones can be far off."}, "notes": ["The gradients are for atoms at rest. Vzz is the tensor's principal value of largest size. A coupling is the size of eQVzz/h, for the isotope's tabulated quadrupole moment Q (Stone, IAEA, INDC(NDS)-0833, 2021). A site's number counts its element's sites in the structure's order.", "Spin–orbit coupling is left out, which can move the gradients at and beside Hf. In our tests it moved some heavy elements' by next to nothing, and Bi's in Bi₂Se₃ by over half."], "values": {"sites": {"Sc": {"Vzz_1e21_V_per_m2": 1.7, "asymmetry": 0.41, "Vzz_axis": "along a", "isotope": "45Sc", "quadrupole_coupling_size_MHz": 9.03, "highest_NQR_line_MHz": 1.9}, "Hf1": {"Vzz_1e21_V_per_m2": -2.87, "asymmetry": 0.02, "isotope": "177Hf", "quadrupole_coupling_size_MHz": 234, "highest_NQR_line_MHz": 50.1}, "Hf2": {"Vzz_1e21_V_per_m2": -4.46, "asymmetry": 0.05, "isotope": "177Hf", "quadrupole_coupling_size_MHz": 364, "highest_NQR_line_MHz": 77.9}, "Zn1": {"Vzz_1e21_V_per_m2": 1.81, "asymmetry": 0.78, "isotope": "67Zn", "quadrupole_coupling_size_MHz": 5.33, "highest_NQR_line_MHz": 1.46}, "Zn2": {"Vzz_1e21_V_per_m2": -0.27, "asymmetry": 0.03, "isotope": "67Zn", "quadrupole_coupling_size_MHz": 0.806, "highest_NQR_line_MHz": 0.242}, "Zn3": {"Vzz_1e21_V_per_m2": -0.82, "asymmetry": 0.77, "isotope": "67Zn", "quadrupole_coupling_size_MHz": 2.41, "highest_NQR_line_MHz": 0.661}}}, "structure": {"cell": {"a": 3.281, "b": 4.655, "c": 9.323}, "sites": [["Sc", "1a", 0, 0, 0], ["Hf", "1c", 0, 0, 0.5], ["Hf", "2r", 0, 0.5, 0.2503], ["Zn", "1f", 0.5, 0.5, 0], ["Zn", "1h", 0.5, 0.5, 0.5], ["Zn", "2s", 0.5, 0, 0.2494]], "relaxed_in": "r²SCAN", "starting_structure": "a calculated one from the Alexandria database"}, "ground_state": {"method": "r²SCAN", "program": "dft", "energy_above_hull_meV_per_atom": 23, "magnetic_order": "none"}, "notes_on_the_results": {"notes": ["At Hf1, Hf2, Zn1, Zn2 and Zn3, a coarser mesh of k-points may change the gradient by up to a quarter, or by 0.04 × 10²¹ V/m² where it is small."]}, "run_times": {"this_property": ["r²SCAN single point with electric field gradients, 2 runs (8 atoms): 19 s (1,260 k-points) and 40 s (2,800 k-points) on 16 vCPUs (AMD EPYC)."]}}